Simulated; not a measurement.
{"formula": "Ca2Ga3Al", "space_group": "Fmmm", "property": "orbital make-up of the electronic states", "method": {"name": "r²SCAN, with Löwdin's projections of the states", "program": "our DFT code", "known_error": "In our tests on 61 crystals, our DFT code and VASP agreed within 0.05 eV on a centre and 1 point on a share nine times in ten, but another choice of orbitals often changes a share by 10 to 60% of itself, and typically moves a centre by 0.1 eV, or by 0.3 for an early metal's d and 0.7 for a metal's p."}, "notes": ["Our DFT code projects the states on free atoms' orbitals, made orthogonal by Löwdin's method, and our own script averages over energy, so counts and shares are approximate.", "A shell's centre is the mean energy of the middle 80% of its filled states, over all its element's atoms, and its marks are the means around their 10% and 90% points. Its count includes its share of the bonds, so a formally empty shell has one too.", "Energies are from the Fermi level, and states are counted down to −17 eV. A shell may have gaps between its marks, so its centre is a mean and needn't be a level. Weight in a distant band can pull a mark far out, and the centre too.", "Densities of states are of both spins, and are converged to about 5%, except beside narrow peaks and in dips. Those at the Fermi level are averaged over about 0.1 eV, so beside a steep edge they take in its tail.", "The rest of the states lies in shells that aren't named, such as most elements' outer s, or in no orbital, as between the atoms. Most metals' empty p shells aren't projected on, so their neighbours' counts and shares take in part of that weight.", "The empty d shell of Ca is projected on for the shares, and not for the counts.", "The d shell of Ca is wide enough to take in part of the neighbours' states, so its weight at the Fermi level can be too high."], "caution": "The crystal's structure or ground state is in some doubt; see the notes after the results.", "structure": {"cell": {"a": 8.718, "b": 8.595, "c": 14.867}, "sites": [["Ca", "8f", 0.25, 0.25, 0.25], ["Ca", "8g", 0.2462, 0, 0], ["Ga", "8i", 0, 0, 0.1658], ["Ga", "16m", 0, 0.2511, 0.4172], ["Al", "8i", 0, 0, 0.3338]], "relaxed_in": "r²SCAN", "starting_structure": "a calculated one from the Alexandria database"}, "values": {"filled_shells": {"Ga 4s": {"electrons_per_atom": 1.1, "centre_eV": -6.72, "lower_mark_eV": -8.8, "upper_mark_eV": -3.0}, "Ga 4p": {"electrons_per_atom": 2.7, "centre_eV": -2.32, "lower_mark_eV": -6.4, "upper_mark_eV": -0.4}, "Al 3p": {"electrons_per_atom": 2.5, "centre_eV": -2.37, "lower_mark_eV": -6.8, "upper_mark_eV": -0.4}}, "states_at_the_fermi_level_per_eV_per_atom": 0.46, "mean_states_per_eV_per_atom_in_ranges_from_the_fermi_level": {"−1.5 to 0 eV": 0.53, "−0.3 to 0 eV": 0.5, "0 to 0.3 eV": 0.4, "0 to 1.5 eV": 0.33}, "shares_at_the_fermi_level_percent": {"Ga 4p": 50, "Ca 3d": 31, "Al 3p": 16, "Ga 4s": 1, "the rest": 3}, "states_at_the_fermi_level_per_eV_per_atom_of_its_element": {"Ca 3d": 0.42, "Ga 4s": 0.005, "Ga 4p": 0.46, "Al 3p": 0.43}}, "ground_state": {"method": "r²SCAN", "program": "our DFT code", "energy_above_hull_meV_per_atom": 36, "magnetic_order": "none"}, "notes_on_the_results": {"notes": ["Within 1.5 eV of the Fermi level the density of states, per eV and atom and averaged over about 0.1 eV, is highest (0.65) at −1.30 eV. It stays above half of that from −2.78 to +0.33 eV, which reaches beyond those 1.5 eV. Within 1.5 eV of the Fermi level it is lowest (0.29) at +0.70 eV.", "The remaining notes are on the crystal's structure and ground state.", "Another structure of this formula, one from Alexandria in space group Cm, lies 18 meV per atom below the crystal."]}, "run_times": {"this_property": ["Our DFT code, r²SCAN single point with density of states, 2 runs (12 atoms, 7×7×7 k-mesh, 12×12×12 k-mesh for the density of states): 35 to 41 s each on 16 vCPUs.", "Of these, the runs added for the analysis of the shells (methods run: r²SCAN) used 9.3 vCPU-minutes.", "Of these, the runs added for the analysis of the Fermi level (methods run: r²SCAN) used 11 vCPU-minutes.", "A calculation may also rest on runs that weren't added for it."]}}